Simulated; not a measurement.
{"film": "amorphous In–W oxide (In:W = 14:1)", "defect": "one H in an oxygen vacancy", "series": "Single H atoms in oxygen vacancies in amorphous In–W oxide (In:W = 14:1), from site to site", "method": "Plane-wave PAW DFT in our DFT code, at the one k-point (¼, ¼, ¼) and at the film's own fixed lattice. r²SCAN found the structures, with the middle of a smooth cutoff at 330 eV in the searches and then at 540 eV. HSE06, DD-PBE0 and HISS are single points at those structures, at 510 eV. DD-PBE0 has 1/ε∞ = 0.24 of exact exchange, by the film's calculated ε∞, and HISS is a double range-separated hybrid. An even number of electrons was relaxed without spin, and then tested for a lower magnetic state in r²SCAN, but in the hybrids' single points only at saddles with a narrow gap, and where W has about a fifth or more of r²SCAN's highest filled level. \"HSE06, relaxed\" is no single point, but has each structure converged again in HSE06. At each charge DFT relaxed starting structures about the site, and for a full shell that stayed there a learned potential proposed more. The lowest form at the site was taken, which needn't be the lowest in the cell. Where hops were searched, it then settled, step by step, into any lower minimum that it reaches with its electrons kept, either over less than 0.2 eV or, if that minimum is no hop away, by a way no higher than its lowest hop. Values are for the settled form unless they say otherwise. No search was made for single electrons on one or two W ions, which r²SCAN may not hold. Only forms with the H on metal were searched, and a hydroxyl beside trapped electrons may lie lower, as one did by 1.1 eV in r²SCAN in a cell of amorphous SnO₂. Further electrons count as the defect's if a metal within 4.2 Å of the H has a good share of them, so their trap may be a new bond beside it. Some starts at −1 moved metals, an O or the H by 1 to 3 Å to make room for one, and how fast such a form arises is unknown. The learned potential followed up only the first round of those starts, and only where that gave a new or lower form. A formation energy has the Fermi level at the conduction edge, counts O from ½O₂ and H from ½H₂ at rest, and has Kumagai and Oba's correction for a charge's images. A level (q/q′) is the Fermi level at which those charges tie. Levels are counted from the same method's conduction edge in the perfect cell, with its atoms at rest, so a negative one is in the gap and a positive one in the band. That edge is at Γ, from a 2×2×2 mesh. Electrons that spread over more than a quarter of the atoms are the band's, and give no value. Atoms' shares and charges, lengths and harmonic wavenumbers are r²SCAN's. A free energy adds the ideal gas and three modes for each atom that comes or goes, and no other change in the film's vibrations or edges. To see whether the glass itself had relaxed, each full shell's form was undone, with any missing O put back in the best of up to 25 holes. A form one hop away wasn't, and may include such a gain. It's the end of one of the lowest few hops, and others may end lower. A metal counts as bonded to O and to H within 2.65 and 2.45 Å for In and 2.55 and 2.25 Å for W. A bond to O is broken or made if it passes that by 0.15 Å on both sides. Coordinates are in Å from the O, the vacant site, the H or the middle of two H.", "film's_making": "The film is modelled by 6 cubic and periodic cells of 156 atoms, with no surface and no hydrogen of their own. They're fully oxidised (In at +3, W at +6), so no cation dopes them, and they have no carriers. A learned potential cooled each from a melt, at 30 K/ps from 1,900 to 700 K, at no pressure. Its cations began mixed at random, and cells so small can't show whether they would separate. 1 more of this film's cells was dropped for beginning to crystallise. r²SCAN relaxed the cells to zero pressure, though a cube keeps a shear stress, mostly of 1 to 2 GPa, and aged them: it put a vacancy (neutral, and +2) or a proton at each O, or a hydride beside each metal atom, relaxed, undid that and relaxed again, and kept forms that were over 0.04 eV lower with no O–O or metal–metal bond. A wider search can still find lower ones. A sputtered or ALD film isn't made so, and its structure may differ.", "known_errors": "A random sample of defects was repeated, across some tens of amorphous oxides of In or Sn with various other cations. At the same structures, 34 r²SCAN levels differed in VASP by 0.03 eV, and 70 formation energies by 0.05 (root mean squares; 2 and 4% of the gap). From each method's conduction edge, 136 levels lay on average 0.53 eV higher in r²SCAN than in the RPA with G₀W₀'s edge, and 0.38 higher in HSE06 (20 and 14% of G₀W₀'s gap). DD-PBE0's and HISS's differed from the RPA's by 2 and 4% of it (root mean squares), though their gaps are 19 and 23% wider. None of those was a one-electron level, or that of a hydroxyl's own search. The following tests are of the same methods in amorphous In–Ga–Zn oxides, and not in this film. At 34 sites r²SCAN's search was repeated with twice the effort and another seed. Of their 60 forms, 49 kept their energy within 0.05 eV. Seven came out lower, by up to 0.4 eV (about 30% of r²SCAN's gap), and four higher, by up to 0.75. Forms in five compositions were relaxed again in cells eight times as large, in r²SCAN at the lower cutoff and with no new search. Some bare vacancies then gave their electrons to the band, and fell by 0.4 to 1.5 eV (30% of r²SCAN's gap or more), so the small cell can hold forms that a film wouldn't. They were all three neutral ones whose filled level lay within 0.3 eV of the conduction edge, three of 13 from there to 0.7, and seven of nine at +1 within 0.6, but none of 13 deeper forms. With electrons kept at the defect, 39 levels moved by 0.05 eV (root mean square; 4% of that gap), and 81 formation energies by 0.06, but 20 others, in which more than five atoms move over 0.5 Å, by 0.18 (15%). Those tests were made before starts that rearrange the film were added at −1. With about twice the starts, that form's energy then stayed within 0.05 eV at 11 of 16 sites, fell at two, by up to 0.7 eV (about half of r²SCAN's gap), and rose at three, by up to 0.5. In cells eight times as large, 20 forms with two electrons trapped beside one H were relaxed again too. Five of the nine whose filled level lay over r²SCAN's conduction edge or within 0.3 eV of it gave them to the band, but none of 11 deeper ones. With their electrons kept, their levels moved by 0.05 eV (root mean square; 3% of r²SCAN's gap).", "lab_check": "Nothing that this method gives for defects in this film has been checked against measurements. Against six measured amorphous oxides with Sn or Mg, HSE06's gaps were on average 31% too narrow, and HISS's and DD-PBE0's 12 and 15% off (root mean squares). What follows is of the same method in oxides of In, Ga and Zn alone. We found no measured thermodynamic level or formation energy of this defect in an amorphous film, so those and their trends with composition are unchecked. In crystalline ZnO, r²SCAN makes H on an O site a shallow donor, as is observed. Five of hydrogen's harmonic wavenumbers in crystalline ZnO and In₂O₃ were 5.3% from measured ones in r²SCAN (root mean square, with the stretches' anharmonicity taken out), which just misses our bar of 5%. This defect's two were 8% low and 5% high. HSE06's gap of amorphous InGaZnO₄ is 21% under measured ones, and DD-PBE0's and HISS's are 8 to 9% over.", "cell": {"atoms": "In56 W4 O96", "side_Å": 12.72, "film's_density_g/cm³": 7.04}, "site": "cell 1, site 107 (W3), an O that was chosen at random, apart from its cell's others", "that_O_in_the_perfect_film": {"its_metals_(and_how_many_O_each_has)": "W at 1.86 Å (5 O), W at 2.28 Å (6 O), W at 2.34 Å (6 O)", "Bader_charge_e": -1.19, "electron's_potential_energy_over_the_mean_at_O_eV": -0.74, "atoms_within_3.5_Å_xyz": "O 0.00 0.00 0.00; W -0.24 0.61 1.75; W 1.09 1.24 -1.58; W -1.26 -1.96 -0.24; O -1.47 -1.12 1.53; O 1.69 -0.68 -1.82; O -0.82 0.84 -2.30; O 1.11 1.76 1.83; O 2.53 1.40 -0.52; O -1.07 -1.85 -2.03; O 0.13 -2.96 0.28; O -1.68 1.64 1.86; O 0.47 2.85 -0.97; O -2.96 -0.79 -0.38; O -0.07 -0.19 3.37"}, "cell's_gap_eV": {"r²SCAN": 1.28, "HSE06": 2.22, "DD-PBE0": 2.82, "HISS": 3.15, "HSE06, relaxed": 2.28}, "calculated_static_permittivity_in_the_correction": 18.3, "charges": [{"charge": "+1", "starting_structures": "25", "hydrogen_is": "H on metal", "hydrogen": [{"nearest_O_Å": 2.248, "its_metals": "W at 1.79 Å (4 O), W at 2.09 Å (5 O)", "Bader_charge_e": -0.45}], "from_the_chosen_site_Å": 0.58, "film's_change": {"furthest_move": "O by 0.67 Å", "move_over_0.5_Å": "3 O", "bonds_broken": "4 In–O", "bonds_made": "1 In–O"}, "atoms_within_3.5_Å_xyz": "H 0.00 0.00 0.00; W -0.50 0.30 1.69; W 0.84 0.89 -1.70; O -1.25 -1.49 1.13; O 1.21 -1.11 -1.78; O 0.85 1.45 1.75; O 2.28 1.02 -0.65; O -1.10 0.43 -2.31; O 0.21 2.50 -1.13; O -1.91 1.32 1.63; W -1.69 -2.55 -0.43; In 2.84 0.47 1.29; O 1.92 -1.22 2.25; O -0.54 -0.47 3.32", "H's_wavenumbers_cm⁻¹": [1807, 1046, 620], "formation_energy_eV": {"r²SCAN": 3.11, "HSE06": 3.08, "DD-PBE0": 3.36, "HISS": 3.77, "HSE06, relaxed": 3.04}, "of_which_the_images'_correction_in_r²SCAN_eV": 0.07, "to_add_for_a_free_energy_eV": {"for its H, against 0.05 bar of H₂": {"100 °C": 0.33}, "note": "Those two gases can't be in equilibrium together. In H₂, water sets a far lower potential for O, which wasn't calculated."}}, {"charge": "0", "starting_structures": "3, of which 3 gave electrons to the conduction band", "no_form": "r²SCAN found none here, and the hybrids weren't tried."}, {"charge": "−1", "starting_structures": "60, of which 54 gave electrons to the conduction band and 1 went to another place or bonding", "hydrogen_is": "H on metal", "hydrogen": [{"nearest_O_Å": 2.3, "its_metals": "W at 1.76 Å (4 O), W at 2.11 Å (5 O)", "Bader_charge_e": -0.42}], "trapped_electrons": {"of_the_highest_filled_level": "W with 4 O has 28% (and gains 0.62 e), In with 4 O has 12% (and gains 0.35 e)", "closest_of_those_metals": "W–In at 2.83 Å, against 4.30 in the perfect film"}, "from_the_chosen_site_Å": 0.58, "film's_change": {"furthest_move": "W by 1.84 Å", "move_over_0.5_Å": "1 W, 2 In and 9 O", "bonds_broken": "6 In–O and 2 W–O", "bonds_made": "5 In–O and 2 W–O"}, "atoms_within_3.5_Å_xyz": "H 0.00 0.00 0.00; W -0.08 1.57 0.79; W 1.09 0.57 -1.71; O -0.07 2.03 -1.09; O 1.04 0.87 2.04; O 2.22 1.11 -0.39; O -0.88 -2.00 1.32; O 1.56 -1.26 -1.66; O -0.69 0.03 -2.51; O -1.60 1.37 1.79; W -1.29 -2.82 -0.23; O -2.86 -1.43 -0.27; O -1.11 -2.48 -2.01; In 3.12 0.31 1.40", "H's_wavenumbers_cm⁻¹": [1751, 1165, 799], "trapped_electrons'_Kohn–Sham_level_eV": {"r²SCAN": 0.39, "HSE06": 0.03, "DD-PBE0": -0.55, "HISS": -0.45, "HSE06, relaxed": -0.22}, "formation_energy_eV": {"r²SCAN": 6.49, "HSE06": 6.16, "DD-PBE0": 5.9, "HISS": 6.25, "HSE06, relaxed": 6.05}, "of_which_the_images'_correction_in_r²SCAN_eV": 0.06, "to_add_for_a_free_energy_eV": {"note": "Those two gases can't be in equilibrium together. In H₂, water sets a far lower potential for O, which wasn't calculated."}}], "level_(+1/−1)_from_the_conduction_edge_eV": {"r²SCAN": 1.69, "HSE06": 1.54, "DD-PBE0": 1.27, "HISS": 1.24, "HSE06, relaxed": 1.5}, "stable_charge_at_the_conduction_edge,_before_any_hop": {"r²SCAN": "+1", "HSE06": "+1", "DD-PBE0": "+1", "HISS": "+1", "HSE06, relaxed": "+1"}, "those_methods_agree_on_it": true, "formation_energy_of_this_site's_vacancy_with_no_H,_before_any_settling_elsewhere,_by_charge_eV": {"0": {"r²SCAN": 4.82, "HSE06": 4.5, "DD-PBE0": 4.51, "HISS": 4.88, "HSE06, relaxed": 4.48}}, "energy_of_filling_it_from_H₂,_for_each_H,_with_electrons_at_the_conduction_edge_eV": {"from charge 0 to +1": {"r²SCAN": -1.71, "HSE06": -1.42, "DD-PBE0": -1.15, "HISS": -1.11, "HSE06, relaxed": -1.44}}, "notes": ["At charge −1, in r²SCAN, HSE06 and relaxed HSE06, the highest filled level lies over the conduction edge or within 0.3 eV of it, so in a larger cell the band may take its electrons.", "At charge −1, the film doesn't go back once the defect is undone, but in r²SCAN stays 1.56 eV over where it began."], "note_on_the_runs": "A run of rough relaxations has up to four, with the time of all and the steps of the longest.", "run_times": ["rough r²SCAN relaxations of a search, in our DFT code, 35 runs (156 atoms): 66 to 2,225 s each on 4 vCPUs (AMD EPYC, AMD EPYC 9755, Intel Xeon).", "relaxations with a learned potential, and not DFT, 2 runs (156 atoms): 5 to 9 s each on one shared H100.", "r²SCAN relaxation and single point, in our DFT code, 4 runs (156 atoms): 257 to 966 s each on 8 vCPUs (AMD EPYC, AMD EPYC 9755).", "single points in HSE06, DD-PBE0, HISS, with the search for lower states, in our DFT code, 2 runs (156 atoms): 54 to 149 s each on one H100.", "HSE06 relaxation and single point, in our DFT code, 2 runs (156 atoms): 25 to 28 s each on one H100.", "r²SCAN force constants by finite differences, in our DFT code, 3 runs (156 atoms): 188 to 284 s each on 8 vCPUs (AMD EPYC, AMD EPYC 9755).", "the molecule O₂ in each method, in our DFT code (2 atoms): 331 s on 8 vCPUs (AMD EPYC 9755).", "the molecule H₂ in each method, in our DFT code (2 atoms): 312 s on 8 vCPUs (Intel Xeon).", "single points in HSE06, DD-PBE0, HISS, with the search for lower states, in our DFT code (156 atoms): 1,553 s on 16 vCPUs (AMD EPYC 9755).", "HSE06 relaxation and single point, in our DFT code (156 atoms): 890 s on 16 vCPUs (AMD EPYC 9755).", "single points in r²SCAN, HSE06, DD-PBE0, HISS, with the search for lower states, in our DFT code (156 atoms): 4,052 s on 32 vCPUs (Intel Xeon).", "single points in HSE06, with the search for lower states, in our DFT code (156 atoms): 36 s on one H100."]}